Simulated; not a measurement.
{"formula": "Ti2Co3Ge2", "space_group": "R3m", "property": "Bader charges", "method": {"name": "r²SCAN, with Bader's analysis of the density", "program": "our DFT code", "known_error": "In our tests on over 100 crystals, our DFT code's and VASP's mean charges of an element differed by 0.01 e in the median, and by about 0.3 e at most, in perchlorates, where our DFT code's match a calculation with all the electrons."}, "notes": ["Sites are numbered by element in the order of the structure's list, and are given only where an element's atoms differ by 0.05 e or more.", "A Bader charge is not an oxidation state: in a salt it's usually smaller, and in an alloy it also counts how the atoms share the space.", "Our own script averages the atoms' charges, and gives any maximum of the density on a bond between two like atoms of a non-metal or metalloid to those atoms.", "Electrons between the atoms, as in an electride, count as an atom's unless the density has a maximum there.", "The remaining notes are on the crystal's structure and ground state.", "r²SCAN puts the magnetic metals Cr, Fe and Co too low in energy beside many of their compounds, so one that has been made can seem unstable, most of all where that element is among its competing phases.", "r²SCAN can give a metal moments that are too large, or that the real one lacks, and can choose the wrong order."], "structure": {"cell": {"a": 4.026, "c": 19.64}, "sites": [["Ti", "3a", 0, 0, 0], ["Ti", "3a", 0, 0, 0.4886], ["Co", "3a", 0, 0, 0.122], ["Co", "3a", 0, 0, 0.6168], ["Co", "3a", 0, 0, 0.8714], ["Ge", "3a", 0, 0, 0.249], ["Ge", "3a", 0, 0, 0.7421]], "relaxed_in": "r²SCAN", "starting_structure": "a guess, made by putting other elements into another crystal's structure, and relaxing or resizing it with learned potentials"}, "values": {"mean_charges_e": {"Ti": 1.4, "Co": -0.64, "Ge": -0.44}, "charges_of_unlike_sites_e": {"Ti1": 1.43, "Ti2": 1.37, "Co1": -0.84, "Co2": -0.75, "Co3": -0.32, "Ge1": -0.33, "Ge2": -0.55}, "mean_basin_volumes_Å3": {"Ti": 9.6, "Co": 13.1, "Ge": 16.6}}, "ground_state": {"method": "r²SCAN", "program": "our DFT code", "energy_above_hull_meV_per_atom": 15, "magnetic_order": "ferromagnetic"}, "run_times": {"this_property": ["Our DFT code, r²SCAN single point with Bader charges (7 atoms, 864 k-points, spin-polarised): 2.5 min on 4 vCPUs (AMD EPYC)."]}}